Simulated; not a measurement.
{"formula": "TlPO4", "space_group": "Cmcm", "property": "lattice thermal conductivity", "of": {"temperature_K": 300}, "method": {"name": "the phonons' Boltzmann equation with three-phonon, four-phonon and isotope scattering, and wave-like tunnelling between branches, on forces from r²SCAN", "program": "The DFT code, phono3py 4.13 and FourPhonon 1.3, with our own scripts for the force constants", "known_error": "In our test of r²SCAN near 300 K on 44 crystals that are bonded in three dimensions, it lay typically 13% above single crystals' measured values and 50% above polycrystals', and one in ten was off by a factor of 2."}, "notes": ["The conductivity is a mean over directions, for the perfect lattice as it is at 0 K, whether or not that survives to this temperature.", "The force constants were fitted to the forces in 118 randomly displaced supercells, with Born charges found by perturbation theory with r²SCAN.", "The strongest bonds set the cubic forces' share, which says little of a loosely held atom.", "The carriers' medians are weighted by the heat that each mode carries, and that of the free path needn't be the product of the other two. These medians follow whichever modes still carry the heat, so more scattering can raise them.", "Branches are counted from the lowest at each wavevector.", "The phonons' mesh has 630 wavevectors, and a listed mode's share of the heat is that of all its equivalent wavevectors together. The modes nearest Γ also stand for the longer waves that the mesh misses, so their shares, and those of the lowest frequencies, depend on the mesh. The four-phonon rates are sampled at random, so the lifetime and share of a mode that is scattered mostly that way can be far off.", "Tunnelling between branches is in the conductivity, and is left out of the shares of the heat and of the medians.", "An element's sites are numbered in the order in which the structure lists them.", "Wavevectors q are in the reciprocal axes of the conventional cell.", "The vibrations are calculated without spin–orbit coupling, which can shift them with such heavy atoms.", "The remaining notes are on the crystal's structure and ground state.", "The gap in r²SCAN is typically 20 to 30% too narrow, by our tests."], "structure": {"cell": {"a": 5.441, "b": 8.097, "c": 7.151}, "sites": [["Tl", "4a", 0, 0, 0], ["P", "4c", 0, 0.3546, 0.25], ["O", "8f", 0, 0.2577, 0.0673], ["O", "8g", 0.2335, 0.467, 0.25]], "relaxed_in": "r²SCAN", "starting_structure": "a measured one from the Crystallography Open Database"}, "values": {"conductivity_W_per_m_K": 3.0, "conductivity_by_axis_W_per_m_K": {"a": 4.0, "b": 2.1, "c": 3.0}, "isotopically_pure_conductivity_W_per_m_K": 3.0, "conductivity_in_100_nm_grains_W_per_m_K": 2.4, "conductivity_by_axis_within_one_100_nm_grain_W_per_m_K": {"a": 3.2, "b": 1.7, "c": 2.5}, "frequency_below_which_heat_is_carried_in_100_nm_grains_cm-1": {"50%": 64, "90%": 223}, "percent_of_heat_by_the_lowest_three_branches_in_100_nm_grains": 56, "lattice_thermal_diffusivity_mm2_per_s": 1.4, "isochoric_heat_capacity_MJ_per_m3_K": 2.17, "heat_carriers": {"median_free_path_nm": 10, "median_speed_km_per_s": 2.1, "median_lifetime_ps": 5.9, "percent_of_heat_capacity_that_carries_half_the_heat": 2.8}, "frequency_below_which_heat_is_carried_cm-1": {"50%": 54, "90%": 194}, "percent_of_heat_by_frequency_cm-1": {"0 to 50": 46, "50 to 100": 32, "100 to 150": 9, "150 to 200": 3, "200 to 250": 4, "250 to 300": 1, "over 300": 5}, "percent_of_heat_by_branch": {"1": 19, "2": 27, "3": 17, "4": 10, "5": 5, "6": 4, "7 to 36": 18}, "modes_that_carry_the_most_heat": [{"branch": 2, "at": "q = (1/9, 1/5, 1/7)", "equivalent_wavevectors": 8, "frequency_cm-1": 30, "speed_km_per_s": 2.2, "lifetime_ps": 31, "percent_of_heat": 2.7}, {"branch": 2, "at": "q = (0, 0, 1/7)", "equivalent_wavevectors": 2, "frequency_cm-1": 16, "speed_km_per_s": 2.4, "lifetime_ps": 92, "percent_of_heat": 2.6}, {"branch": 1, "at": "q = (1/9, 0, 0)", "equivalent_wavevectors": 2, "frequency_cm-1": 14, "speed_km_per_s": 2.1, "lifetime_ps": 110, "percent_of_heat": 2.5}, {"branch": 3, "at": "q = (0, 1/5, 0)", "equivalent_wavevectors": 2, "frequency_cm-1": 30, "speed_km_per_s": 3.7, "lifetime_ps": 23, "percent_of_heat": 2.1}, {"branch": 2, "at": "q = (1/9, 0, 1/7)", "equivalent_wavevectors": 4, "frequency_cm-1": 23, "speed_km_per_s": 2.4, "lifetime_ps": 41, "percent_of_heat": 2.1}, {"branch": 2, "at": "q = (1/9, 0, 0)", "equivalent_wavevectors": 2, "frequency_cm-1": 19, "speed_km_per_s": 2.8, "lifetime_ps": 51, "percent_of_heat": 2.0}, {"branch": 3, "at": "q = (0, 0, 1/7)", "equivalent_wavevectors": 2, "frequency_cm-1": 31, "speed_km_per_s": 4.5, "lifetime_ps": 19, "percent_of_heat": 1.9}, {"branch": 2, "at": "q = (0, 1/5, 0)", "equivalent_wavevectors": 2, "frequency_cm-1": 19, "speed_km_per_s": 2.1, "lifetime_ps": 62, "percent_of_heat": 1.9}], "heat_capacity_weighted_anharmonic_linewidth_percent_of_frequency": 3.4, "cubic_forces_at_classical_thermal_displacements_percent_of_harmonic": 13, "four_phonon_percent_of_heat_carrying_phonons_scattering": 22, "tunnelling_percent_of_conductivity": 8}, "ground_state": {"method": "r²SCAN", "program": "dft", "energy_above_hull_meV_per_atom": 0, "magnetic_order": "none"}, "notes_on_the_results": {"notes": ["The conductivity would be 42% higher without four-phonon scattering, and 2% lower in the relaxation-time approximation.", "Our own correction for the longest sound waves, which phono3py's mesh samples poorly, gives 10% of the conductivity.", "The grains' walls are taken to scatter every phonon. The conductivity in grains includes 0.24 W/(m K) of tunnelling, which was calculated again with the walls' scattering added to the modes' widths. The values by axis within one grain include tunnelling.", "Tunnelling isn't calculated again for the mean values without four-phonon scattering and with one isotope of each element, but is held at 0.24 W/(m K).", "By the fitted force constants, the lowest optical mode at Γ is 36 cm⁻¹, with 86% of its kinetic energy on O (56% on O1 and 31% on O2); and the lowest mode of the waves that double the cell, at q = (0, 0, 1/2), is 32 cm⁻¹, moving the atoms mostly along a, with 81% of its kinetic energy on Tl and 18% on O (14% on O2). Under 40 cm⁻¹ the fit can be off by tens of cm⁻¹, and can hide a weak instability. A mode can be low because its atoms are heavy, so these shares needn't show which atom is held most loosely.", "A separate calculation of its harmonic spectrum, by frozen waves, found no imaginary mode at its own wavevectors."]}, "run_times": {"this_property": ["Drawing of randomly displaced supercells: 2 s on 4 vCPUs (Intel Xeon).", "r²SCAN single point, 68 runs: from 7 s (60 atoms, 2×2×2 k-mesh) to 15 s (60 atoms, 18 k-points) on 16 vCPUs (AMD EPYC), summing to 10 min.", "r²SCAN single point, 54 runs: from 12 s (36 atoms, 2×2×2 k-mesh) to 24 s (36 atoms, 16 k-points) on 4 vCPUs (AMD EPYC), summing to 17 min.", "r²SCAN DFPT permittivity and Born charges with their ground state (12 atoms, 96 k-points, further k-points of its own for the field's response): 2.2 min on 4 vCPUs (AMD EPYC 7R13).", "phono3py and FourPhonon, phonon Boltzmann transport with three-phonon scattering and randomly sampled four-phonon processes, after a fit of force constants to given forces (12 atoms, 630 three-phonon q-points): 3.5 min on 16 vCPUs (Intel Xeon).", "Together these used 5.0 vCPU-hours."]}}